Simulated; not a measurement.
{"formula": "Ca4NiCo3Si8O24", "space_group": "P1", "property": "effective masses", "method": {"name": "r²SCAN+U without spin–orbit coupling or phonons, as the bare bands' conductivity masses, averaged over each edge's carriers at 300 K", "program": "The DFT code and BoltzTraP2 26.3.1"}, "notes": ["A carrier's mass is the harmonic mean over directions.", "The distance to the next band is the least at one k-point, among the states within 0.1 eV of the edge.", "The moments are held in their order, which a real crystal may have lost at 300 K. Another order, even of nearly the same energy, can halve or double a heavy mass.", "Values are capped at 50 mₑ. A heavier mass is only rough, and the interpolation's noise can make it far too light.", "The calculated cell is nearly 4 copies of a smaller one. That folds the bands, so the next band can be the same one, brought from another wavevector.", "These masses can depend strongly on the U, and with the same U two codes differed by a quarter in one of our tests. Real carriers in such a crystal may hop as small polarons, which are left out.", "The remaining notes are on the crystal's structure and ground state.", "In our tests on oxides, the gap in r²SCAN with a U missed measured ones by 0.5 eV on average, and was about as often too wide as too narrow.", "r²SCAN+U can choose the wrong magnetic order, or give one to a crystal that really has none."], "caution": "Some of these results are doubtful; see the notes after them.", "structure": {"cell": {"a": 5.258, "b": 6.63, "c": 13.252, "alpha": 90.74, "beta": 101.34, "gamma": 101.54}, "sites": [["Ca", "1a", 0, 0, 0], ["Ca", "1a", 0.2006, 0.4046, 0.7027], ["Ca", "1a", 0.4986, 1.0005, 0.5006], ["Ca", "1a", 0.7019, 0.4032, 0.2016], ["Ni", "1a", 0.3963, 0.7937, 0.8971], ["Co", "1a", 0.3041, 0.6094, 0.3045], ["Co", "1a", 0.8038, 0.6095, 0.8054], ["Co", "1a", 0.8964, 0.7947, 0.3975], ["Si", "1a", 0.0606, 0.5082, 0.0407], ["Si", "1a", 0.1421, 0.8975, 0.6623], ["Si", "1a", 0.235, 0.0814, 0.2536], ["Si", "1a", 0.4662, 0.3218, 0.9485], ["Si", "1a", 0.5582, 0.5078, 0.5413], ["Si", "1a", 0.6418, 0.8955, 0.1602], ["Si", "1a", 0.7327, 0.0819, 0.7548], ["Si", "1a", 0.9654, 0.3222, 0.4485], ["O", "1a", 0.0619, 0.6747, 0.9537], ["O", "1a", 0.0828, 0.5917, 0.1559], ["O", "1a", 0.1176, 0.8137, 0.547], ["O", "1a", 0.1467, 0.7322, 0.7497], ["O", "1a", 0.2331, 0.9086, 0.3372], ["O", "1a", 0.2699, 0.3331, 0.5174], ["O", "1a", 0.2897, 0.3692, 0.0361], ["O", "1a", 0.3347, 0.0909, 0.9069], ["O", "1a", 0.3673, 0.3123, 0.2948], ["O", "1a", 0.4122, 0.0336, 0.1663], ["O", "1a", 0.4294, 0.0732, 0.6855], ["O", "1a", 0.4663, 0.4975, 0.8661], ["O", "1a", 0.5565, 0.6742, 0.4545], ["O", "1a", 0.5827, 0.5902, 0.6568], ["O", "1a", 0.6171, 0.8139, 0.0446], ["O", "1a", 0.644, 0.7295, 0.2472], ["O", "1a", 0.7278, 0.9071, 0.8376], ["O", "1a", 0.7717, 0.334, 0.0167], ["O", "1a", 0.7885, 0.3701, 0.5359], ["O", "1a", 0.8326, 0.0914, 0.4073], ["O", "1a", 0.8673, 0.3122, 0.7966], ["O", "1a", 0.9104, 0.0338, 0.6677], ["O", "1a", 0.9306, 0.0702, 0.1845], ["O", "1a", 0.9674, 0.4956, 0.3652]], "relaxed_in": "r²SCAN+U (U = 2.4 eV on Ni and 2.3 eV on Co)", "starting_structure": "a calculated one from the Materials Project"}, "values": {"electron_mass_mₑ": "over 50", "electron_masses_by_direction_mₑ": {"along a": "over 50", "at 26° from [111]": "over 50", "at 13° from [01−1]": "over 50"}, "electron_density_of_states_mass_mₑ": 31, "effective_density_of_conduction_states_at_300_K_per_cm3": 4.4e+21, "distance_to_the_next_conduction_band_of_its_spin_eV": 0.0, "hole_mass_mₑ": 19, "hole_masses_by_direction_mₑ": {"along a": 6.4, "normal to the ac plane": "over 50", "at 4° from the normal to the ab plane": "over 50"}, "hole_density_of_states_mass_mₑ": 8.6, "effective_density_of_valence_states_at_300_K_per_cm3": 6.3e+20, "distance_to_the_next_valence_band_of_its_spin_eV": 0.05}, "ground_state": {"method": "r²SCAN+U", "program": "dft", "energy_above_hull_meV_per_atom": 0, "magnetic_order": "antiferromagnetic"}, "notes_on_the_results": {"notes": ["Electrons: 900 mₑ along a, 12000 at 26° from [111] and 13000 at 13° from [01−1], with a harmonic mean of 2400. Their density-of-states mass, with all bands and valleys, is 31.3 mₑ. At the edge's own wavevector, the next band of its spin lies 0.01 eV higher. Among the states within 0.1 eV of the edge, that vertical distance falls to zero.", "Holes: 6.38 mₑ along a, 1100 normal to the ac plane and 1700 at 4° from the normal to the ab plane, with a harmonic mean of 19.0. Their density-of-states mass, with all bands and valleys, is 8.62 mₑ. At the edge's own wavevector, the next band of its spin lies 0.11 eV lower. Among the states within 0.1 eV of the edge, that vertical distance falls to about 0.05 eV."], "on_the_method": {"known_error": "We have no test on magnets or on bands as narrow as its electrons' and holes', whose masses depend strongly on the functional and the U, and whose real carriers often hop as small polarons."}}, "run_times": {"this_property": ["r²SCAN+U single point with band energies, 7 runs (80 atoms, 48 k-points, spin-polarised): from 2.1 min (bands at 1 k-point) to 14 min (bands at 160 k-points) on 16 vCPUs (AMD EPYC), summing to 59 min.", "BoltzTraP2, band interpolation and Boltzmann transport (80 atoms, 24 bands, 37 irreducible k-points): 5 s on 4 vCPUs (AMD EPYC).", "Together these used 16 vCPU-hours."]}}